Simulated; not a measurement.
{"formula": "CaCr(PO4)2", "space_group": "C2/m", "property": "phonon spectrum", "method": {"name": "harmonic phonons by finite displacements in r²SCAN+U", "program": "Our DFT code for the forces and phonopy 4.13 for the dynamical matrices, with our own scripts for the force constants, their interpolation and the sums", "known_error": "In our tests of r²SCAN, 11 of 136 crystals with a measured structure had an imaginary mode, and in 7 crystals whose lowest mode was at 20i to 73i cm⁻¹, VASP's lay within 9 cm⁻¹ of it. Those tests had phonopy's usual interpolation, and not this one, which hasn't been tested against measurement. It's least sure for the softest sound waves, which it can make too stiff or too soft, above all in layers, chains or molecules."}, "notes": ["The force constants are from frozen waves at 6 distinct wavevectors, on a superlattice that is at least 9 Å across.", "The zone's boundary is listed only where a wave doubles the cell.", "A negative frequency is an imaginary one.", "Wavevectors q are in the reciprocal axes of the conventional cell.", "The remaining notes are on the crystal's structure and ground state.", "r²SCAN+U can choose the wrong magnetic order, or give one to a crystal that really has none."], "caution": "Some of these results are doubtful; see the notes after them.", "values": {"has_imaginary_modes": true, "most_imaginary_frequency_cm-1": -73, "most_imaginary_at": "q = (0, 0, 1/2)", "highest_frequency_cm-1": 1182, "optical_frequencies_at_gamma_cm-1": [-13, 149, 160, 173, 177, 214, 220, 236, 263, 270, 279, 333, 334, 375, 428, 444, 456, 486, 493, 522, 528, 551, 573, 648, 665, 899, 918, 930, 945, 979, 993, 1125, 1180], "frequencies_at_zone_boundary_cm-1": {"q = (0, 0, 1/2)": [-73, 73, 91, 112, 128, 130, 164, 187, 205, 228, 239, 245, 276, 304, 336, 336, 367, 428, 439, 457, 485, 515, 526, 532, 551, 572, 641, 689, 906, 917, 928, 946, 988, 993, 1159, 1181], "q = (1, 0, 1/2)": [-63, 113, 115, 149, 162, 178, 179, 206, 222, 225, 264, 274, 292, 300, 312, 322, 327, 365, 370, 430, 489, 506, 551, 552, 559, 583, 630, 705, 900, 901, 950, 986, 986, 1025, 1138, 1165], "q = (1, 0, 0)": [34, 66, 101, 140, 160, 174, 179, 210, 230, 234, 264, 265, 293, 299, 318, 327, 329, 364, 366, 439, 484, 507, 540, 551, 553, 591, 649, 695, 897, 901, 950, 987, 987, 1028, 1143, 1159], "q = (1/2, 1/2, 0)": [49, 106, 112, 140, 166, 181, 193, 215, 226, 260, 274, 277, 282, 300, 302, 329, 331, 394, 414, 457, 488, 494, 513, 556, 564, 597, 628, 682, 890, 926, 974, 977, 984, 1072, 1146, 1150], "q = (1/2, 1/2, 1/2)": [94, 96, 123, 139, 164, 187, 203, 204, 237, 240, 271, 279, 282, 287, 309, 325, 331, 394, 416, 454, 488, 495, 516, 552, 553, 601, 642, 674, 890, 926, 973, 982, 983, 1059, 1148, 1155]}, "dispersion_cm-1": {"(ζ, 0, 0)": {"ζ = 0": [-13, 0, 0, 0, 149, 160, 173, 177, 214, 220, 236, 263, 270, 279, 333, 334, 375, 428, 444, 456, 486, 493, 522, 528, 551, 573, 648, 665, 899, 918, 930, 945, 979, 993, 1125, 1180], "ζ = 1/2*": [39, 68, 93, 136, 139, 161, 172, 183, 218, 232, 240, 262, 283, 286, 316, 337, 373, 397, 419, 440, 492, 499, 528, 544, 546, 584, 644, 685, 911, 912, 939, 950, 989, 1012, 1136, 1169], "ζ = 1": [34, 66, 101, 140, 160, 174, 179, 210, 230, 234, 264, 265, 293, 299, 318, 327, 329, 364, 366, 439, 484, 507, 540, 551, 553, 591, 649, 695, 897, 901, 950, 987, 987, 1028, 1143, 1159]}, "(0, ζ, 0)": {"ζ = 0": [-13, 0, 0, 0, 149, 160, 173, 177, 214, 220, 236, 263, 270, 279, 333, 334, 375, 428, 444, 456, 486, 493, 522, 528, 551, 573, 648, 665, 899, 918, 930, 945, 979, 993, 1125, 1180], "ζ = 1/2*": [62, 98, 136, 148, 153, 182, 209, 211, 221, 253, 261, 275, 279, 296, 310, 325, 350, 392, 422, 444, 479, 490, 522, 550, 577, 583, 645, 673, 913, 913, 969, 974, 987, 1060, 1143, 1152], "ζ = 1": [34, 66, 101, 140, 160, 174, 179, 210, 230, 234, 264, 265, 293, 299, 318, 327, 329, 364, 366, 439, 484, 507, 540, 551, 553, 591, 649, 695, 897, 901, 950, 987, 987, 1028, 1143, 1159]}, "(0, 0, ζ)": {"ζ = 0": [-13, 0, 0, 0, 149, 160, 173, 177, 214, 220, 236, 263, 270, 279, 333, 334, 375, 428, 444, 456, 486, 493, 522, 528, 551, 573, 648, 665, 899, 918, 930, 945, 979, 993, 1125, 1180], "ζ = 1/4*": [-55, 47, 54, 71, 147, 153, 169, 174, 218, 224, 241, 245, 273, 297, 334, 334, 370, 428, 441, 457, 485, 507, 524, 528, 551, 572, 643, 680, 902, 918, 929, 946, 985, 992, 1140, 1182], "ζ = 1/2": [-73, 73, 91, 112, 128, 130, 164, 187, 205, 228, 239, 245, 276, 304, 336, 336, 367, 428, 439, 457, 485, 515, 526, 532, 551, 572, 641, 689, 906, 917, 928, 946, 988, 993, 1159, 1181]}}, "density_of_states": {"bin_width_cm-1": 100, "percent_of_modes": [5, 14, 19, 11, 10, 13, 5, 0, 1, 13, 3, 6], "percent_imaginary": 0.5}, "mean_frequency_cm-1": null, "zero_point_energy_meV_per_atom": null, "vibrational_entropy_J_per_K_mol_atoms": null, "isochoric_heat_capacity_J_per_K_mol_atoms": null}, "structure": {"cell": {"a": 7.754, "b": 5.186, "c": 6.99, "beta": 93.07}, "sites": [["Ca", "2a", 0, 0, 0], ["Cr", "2c", 0, 0, 0.5], ["P", "4i", 0.3665, 0, 0.7227], ["O", "4i", 0.2345, 0, 0.5476], ["O", "4i", 0.292, 0, 0.9164], ["O", "8j", 0.0221, 0.2539, 0.2971]], "relaxed_in": "r²SCAN+U (U = 1 eV on Cr)", "starting_structure": "a calculated one from the Alexandria database"}, "ground_state": {"method": "r²SCAN+U", "program": "our DFT code", "energy_above_hull_meV_per_atom": 13, "magnetic_order": "ferromagnetic", "kind_of_order_is_decided_in_this_method": false}, "notes_on_the_results": {"notes": ["For the interpolation, each force constant is shared among its pair's periodic images, with weights that fall as the seventh power of their distance, and the shares are then adjusted to meet Born and Huang's conditions of rotational invariance and zero stress. That leaves the modes at the superlattice's own wavevectors as they were calculated.", "With so small a gap the electrons are smeared by 0.15 eV, as a metal's are, which can put some of them across it.", "The band gap in r²SCAN+U is too small for Born charges, so the LO–TO splitting is left out near Γ, and the top of each band of modes may be too low. So may the highest frequency, and any gap between the bands may be too wide or not be real.", "There are imaginary modes at 3 of the 6 wavevectors that were calculated. The lowest calculated mode is 73i cm⁻¹ at q = (0, 0, 1/2). It has 58% of its kinetic energy on O and 42% on Ca. Ca moves furthest. So the crystal would distort at 0 K, unless zero-point motion prevents it. Heat can make such a structure stable, which harmonic phonons can't show.", "The sums over the modes don't count as values, since they need every mode to be real. With every imaginary mode, which is 0.5% of all, taken as a real one of the same size, the sums over the zone give a mean frequency of 486 cm⁻¹, a zero-point energy of 90.5 meV per atom, and at 298 K an entropy of 15.9 and a heat capacity of 16.3 J/(K·mol of atoms). The lowest gap in the spectrum runs from 601 to 628 cm⁻¹.", "The forces are those of its calculated ferromagnetic order at 0 K.", "The dispersion's lines are in the reciprocal axes of the conventional cell, and run from Γ up to the wave that doubles the primitive cell. A point with * is interpolated, which is least sure for the lowest branches, and can make a real mode imaginary, or an imaginary one real. On a superlattice under 10 Å across, a low mode with * can be off by half or more, as one was in our test of HfVGe. Without the LO–TO splitting, its longitudinal modes may be too low at ζ = 0, and any interpolated point is less sure.", "The remaining notes are on the crystal's structure and ground state.", "The magnetic order is undecided, since the lowest states are too close to rank with confidence.", "The gap depends on the order: in r²SCAN+U and on the same k-points, another state, with opposed spins and no net moment, has a gap that is 0.29 eV wider.", "In our tests on oxides of tetravalent or pentavalent Cr, so narrow a gap in r²SCAN with a U was typically a quarter of HSE06's. So it may be several times too narrow, though the only one that we could set against measurement was too wide."]}, "run_times": {"this_property": ["Our DFT code, r²SCAN+U single point, 101 runs (spin-polarised): from 26 s (12 atoms, 480 k-points) to 1.7 min (24 atoms, 240 k-points) on 16 vCPUs (AMD EPYC), summing to 2.0 h.", "phonopy, phonon spectrum and thermal properties from given force constants (12 atoms): 2 s on 4 vCPUs (Intel Xeon).", "phonopy, phonon spectrum and thermal properties from given force constants (12 atoms): 3 s on 1 vCPU (Intel Xeon).", "phonopy, phonon density of states from given force constants (12 atoms): 1 s on 1 vCPU (Intel Xeon).", "phonopy, phonon dispersion from given force constants (12 atoms): 1 s on 1 vCPU (Intel Xeon).", "Together these used 32 vCPU-hours."]}}